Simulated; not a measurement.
{"formula": "Y6Pt13Ga4", "space_group": "Im-3m", "property": "surface energy and work function", "of": {"face": "(1 0 0)", "terminations": ["4 Pt, with Y at 0.20 Å beneath it as cut", "Y4Pt5, with 4 Pt at 1.69 Å beneath it as cut"]}, "method": {"name": "r²SCAN on a slab", "program": "dft", "known_error": "In our r²SCAN tests, work functions were 0.2 eV too low on average and up to 0.7 (37 faces of 16 crystals), and five elements' mean surface energies within 21% of measurement; compounds' are untested."}, "notes": ["The surface stress is rough: in our test on one face of a metal, it went from 0.8 to 1.9 N/m with the mesh and the thickness.", "The cut breaks 18.8 Y–Pt (2.86 to 3.06 Å), 8.9 Pt–Pt (2.75 Å) and 4.4 Pt–Ga (2.56 Å) bonds per nm², for the two new faces together.", "The slab's two sides differ, so its energy and stress are their means, and any pair of numbers is in the order of the terminations.", "The slab is bare and stoichiometric. A learned potential (PET-OMat) chose its cut and starting positions, from which r²SCAN relaxed it, with its middle held. A reconstruction may have been missed, and no other thickness was tried.", "The values leave out spin–orbit coupling."], "values": {"mean_surface_energy_J_per_m2": 1.55, "work_function_eV": [4.17, 3.61], "mean_tensile_surface_stress_averaged_over_directions_N_per_m": 0.8, "outer_atoms_move_out_from_slab_middle_A": [{"Pt": -0.25}, {"Y": -0.12, "Pt": -0.09}]}, "structure": {"cell": {"a": 9.498}, "sites": [["Y", "12e", 0.3009, 0, 0], ["Pt", "2a", 0, 0, 0], ["Pt", "24h", 0, 0.3218, 0.3218], ["Ga", "8c", 0.25, 0.25, 0.25]], "relaxed_in": "r²SCAN", "starting_structure": "a measured one from the Crystallography Open Database", "slab": {"atoms": 69, "thickness_A": 14.2, "surface_cell": {"a": 9.5, "b": 9.5, "gamma": 90.0}}}, "ground_state": {"method": "r²SCAN", "program": "dft", "energy_above_hull_meV_per_atom": 0, "magnetic_order": "none"}, "run_times": {"this_property": ["The learned potential PET-OMat, first guess at the structure, which DFT may not use (23 atoms): 9 s on 4 vCPUs (AMD EPYC).", "The learned potential PET-OMat, screening and relaxations of candidate slabs, 4 runs: from 65 s (at most 112 atoms, 1 face) to 2.3 min (at most 112 atoms, 5 faces) on 16 vCPUs, summing to 6.0 min.", "r²SCAN relaxation in a fixed cell, 5 runs (cell with vacuum): from 54 s (46 atoms, 25 k-points, 5 steps) to 4.1 min (69 atoms, 15 k-points, 6 steps) on 16 vCPUs (AMD EPYC), summing to 11 min.", "r²SCAN single point, 8 runs: from 54 s (23 atoms, 504 k-points) to 3.5 min (69 atoms, 35 k-points, cell with vacuum) on 16 vCPUs, summing to 16 min.", "Together these used 9.0 vCPU-hours.", "These runs were for 5 cuts of its faces together."]}}